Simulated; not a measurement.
{"material": "amorphous As₁₆Ga₁₀Te₇₄", "nominal_atomic_percent": {"As": 16.0, "Ga": 10.0, "Te": 74.0}, "how_its_cells_were_made": "A learned potential (a NEP) cooled 6 melts of about 100 atoms (starting temperature 1200 K) at 0.7 K/ps, under 0.3 GPa, and another, PET-MAD, annealed them. VASP, in r²SCAN+rVV10 without spin, then relaxed each glass's atoms and volume at 0 K. The melts were cooled under a load, which was chosen to bring six trial glasses near their measured densities. So fast a quench leaves more disorder than a real glass has, and the composition may really crystallise or unmix.", "cell": "Number 3 of 6. One cell's values scatter about the glass's.", "atoms_in_the_cell": {"As": 16, "Ga": 10, "Te": 74}, "structure": {"method": "A learned potential's quench, last relaxed in r²SCAN+rVV10 by our DFT code.", "cubic_cell_side_angstrom": 15.004, "positions_angstrom": {"As": [[8.31, 8.85, 11.17], [12.97, 5.23, 11.89], [9.72, 13.55, 9.09], [8.11, 13.94, 14.36], [1.67, 5.6, 4.92], [9.6, 13.8, 6.59], [8.51, 5.52, 2.54], [0.12, 6.74, 6.56], [8.97, 9.92, 7.56], [1.57, 14.13, 6.09], [9.6, 10.17, 14.38], [10.26, 13.79, 0.59], [14.13, 3.67, 6.37], [8.46, 6.46, 4.85], [0.69, 10.11, 8.02], [13.5, 13.85, 4.81]], "Ga": [[8.07, 6.55, 8.1], [11.47, 12.31, 11.9], [10.6, 1.23, 12.26], [9.75, 2.45, 0.65], [1.58, 3.43, 14.09], [0.23, 11.32, 1.54], [3.19, 13.03, 9.71], [12.62, 4.35, 2.89], [1.99, 12.13, 13.0], [10.89, 6.09, 14.86]], "Te": [[4.66, 14.64, 3.41], [3.54, 1.84, 13.27], [0.03, 3.15, 11.9], [12.84, 6.47, 4.4], [4.12, 9.17, 0.88], [11.16, 7.47, 12.64], [2.07, 0.17, 1.49], [14.49, 9.17, 5.86], [13.81, 2.3, 4.11], [1.82, 4.11, 9.95], [3.54, 5.01, 6.7], [7.39, 6.17, 10.62], [1.73, 1.26, 7.69], [11.8, 4.86, 6.6], [11.26, 11.55, 8.14], [7.85, 1.63, 9.06], [14.69, 13.83, 0.69], [1.65, 11.45, 3.71], [13.77, 1.92, 8.28], [6.49, 11.3, 5.14], [5.9, 7.11, 4.55], [1.68, 0.1, 10.27], [9.0, 10.22, 4.94], [6.05, 9.92, 10.09], [6.81, 12.19, 8.51], [8.88, 11.64, 12.23], [5.24, 1.1, 9.7], [11.85, 12.29, 3.54], [10.11, 3.44, 3.12], [0.65, 6.64, 1.63], [11.77, 1.13, 14.6], [10.56, 3.71, 11.16], [3.16, 10.01, 7.16], [8.59, 11.55, 1.36], [0.11, 13.96, 12.88], [2.37, 10.85, 10.79], [13.53, 8.92, 13.31], [4.13, 2.57, 5.47], [7.64, 0.52, 6.43], [2.48, 7.68, 3.53], [12.06, 12.1, 14.42], [9.02, 4.41, 14.1], [4.46, 4.65, 1.6], [0.16, 7.1, 11.87], [13.1, 10.08, 2.43], [5.56, 13.61, 10.86], [7.63, 8.31, 13.65], [10.38, 7.77, 8.03], [3.97, 12.05, 2.4], [5.59, 3.34, 14.49], [1.29, 10.08, 14.5], [0.81, 2.6, 1.41], [1.94, 7.69, 8.41], [3.99, 4.44, 11.74], [10.1, 7.53, 1.87], [11.44, 0.39, 5.43], [7.28, 13.67, 3.83], [3.75, 13.05, 7.1], [7.9, 4.51, 6.52], [7.87, 0.71, 1.34], [11.87, 14.59, 10.55], [4.19, 13.21, 13.96], [6.3, 8.43, 7.32], [11.03, 2.68, 8.54], [4.74, 6.92, 10.32], [8.09, 0.79, 12.44], [6.58, 8.59, 2.28], [13.59, 6.42, 9.66], [13.15, 4.83, 0.37], [5.99, 3.28, 3.55], [2.3, 5.97, 14.4], [12.57, 10.45, 10.42], [14.49, 12.9, 7.14], [5.45, 10.67, 13.88]]}}, "density": {"method": "The volume that VASP's r²SCAN+rVV10 gave after the learned potential's quench.", "known_error": "It was about 4% under the measured density in 32 chalcogenide glasses and films.", "g_per_cm3": 5.57}, "thermal_conductivity": {"method": "Calculated by the harmonic theory of Allen and Feldman, in r²SCAN+rVV10 without spin, by our plane-wave PAW DFT code. That relaxed the cell's atoms again at its volume, to 0.003 eV/Å, and found its force constants by perturbation theory, at 420 eV and Γ. They were interpolated to 4×4×4 wavevectors, with the long-ranged forces of the Born charges. A mode's diffusivity sums its couplings to the others by the heat flux, and we gave that sum's delta function a Gaussian's standard deviation of 0.28 meV, which is four spacings of the lower half of the modes. The modes have Bose–Einstein statistics, and the structure is frozen at every temperature. Anharmonicity, the long free paths of sound waves, any electrons' heat and a film's interfaces are left out.", "known_error": "It usually reads low, and it failed its check on changes. For about 35 chalcogenide glasses and films at room temperature, it gave a median of about 0.75 of the measured value, and 0.6 to 1.15 for eight in ten. Most bulk selenides read about 0.7, as did Ge₂Sb₂Te₅, the best-measured film, while one laboratory's films and two Te-rich glasses mostly read high. It followed the changes among bulk Ge–Ga–Se glasses, but among like tellurides it did worse than assuming none. Other temperatures are unchecked, and many such glasses soften or crystallise below 600 K.", "at_300_k_w_per_m_k": 0.14, "along_x_y_and_z_at_300_k_w_per_m_k": [0.136, 0.134, 0.148], "by_temperature_w_per_m_k": {"100 K": 0.131, "150 K": 0.136, "200 K": 0.138, "250 K": 0.139, "300 K": 0.14, "400 K": 0.14, "500 K": 0.14, "600 K": 0.141}}, "dielectric_response": {"method": "Perturbation theory in r²SCAN+rVV10 by our DFT code, on one shifted k-point, with the ions' part from the harmonic modes at Γ. One soft mode can dominate that part in a cell.", "known_error": "These weren't checked against measurements, and defect levels in a quenched cell's gap can inflate them. In 99 chalcogenide cells the electronic constant was a median 6% above that of a method in VASP, and the static one 9%. In this cell, the program warned that the k-points may be too few for this response.", "electronic_dielectric_constant": 18.8, "static_dielectric_constant": 40.1, "mean_born_charges_e": {"As": 1.78, "Ga": 2.37, "Te": -0.71}}, "run_times": ["r²SCAN+rVV10 relaxation, perturbation theory with a field and Allen–Feldman sums in our DFT code (100 atoms): 4,779 s on 16 vCPUs (AMD EPYC)."]}